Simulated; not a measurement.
{"formula": "Pt3In7", "space_group": "Im-3m", "property": "surface energy and work function", "of": {"face": "(1 1 0)", "terminations": ["In, with Pt at 1.04 Å beneath it as cut", "Pt, with In at 0.14 Å beneath it as cut"]}, "method": {"name": "r²SCAN on a slab", "program": "dft", "known_error": "In our r²SCAN tests, work functions were 0.2 eV too low on average and up to 0.7 (37 faces of 16 crystals), and five elements' mean surface energies within 21% of measurement; compounds' are untested."}, "notes": ["The surface stress is rough: in our test on one face of a metal, it went from 0.8 to 1.9 N/m with the mesh and the thickness.", "The slab's two sides differ, so its energy and stress are their means, and any pair of numbers is in the order of the terminations.", "The slab is bare and stoichiometric. A learned potential (PET-OMat) chose its cut and starting positions, from which r²SCAN relaxed it, with its middle held. A reconstruction may have been missed, and no other thickness was tried.", "The values leave out spin–orbit coupling."], "structure": {"cell": {"a": 9.506}, "sites": [["Pt", "12e", 0.3455, 0, 0], ["In", "12d", 0.25, 0, 0.5], ["In", "16f", 0.1626, 0.1626, 0.1626]], "relaxed_in": "r²SCAN", "starting_structure": "a measured one from the Crystallography Open Database", "slab": {"atoms": 40, "thickness_A": 13.4, "surface_cell": {"a": 8.23, "b": 8.23, "gamma": 109.5}}}, "values": {"mean_surface_energy_J_per_m2": 0.98, "work_function_eV": [4.02, 4.37], "mean_tensile_surface_stress_averaged_over_directions_N_per_m": 0.5, "outer_atoms_move_out_from_slab_middle_A": [{"In": -0.25}, {"Pt": -0.24}]}, "ground_state": {"method": "r²SCAN", "program": "dft", "energy_above_hull_meV_per_atom": 11, "magnetic_order": "none"}, "notes_on_the_results": {"notes": ["The cut breaks 12.5 Pt–In (2.79 Å), 9.4 In–In (2.88 to 3.36 Å) and 3.1 Pt–Pt (2.94 Å) bonds per nm², for the two new faces together.", "Another cut of this face gives 0.96 J/m²."]}, "run_times": {"this_property": ["The learned potential PET-OMat, first guess at the structure, which DFT may not use (20 atoms): 15 s on 4 vCPUs (AMD EPYC).", "The learned potential PET-OMat, screening and relaxations of candidate slabs, 3 runs (at most 112 atoms): from 67 s (1 face) to 5.1 min (7 faces) on 16 vCPUs, summing to 8.1 min.", "r²SCAN relaxation in a fixed cell (80 atoms, 9 k-points, cell with vacuum, 5 steps): 32 s on one H100 GPU.", "r²SCAN relaxation in a fixed cell, 5 runs (cell with vacuum): from 2.9 min (40 atoms, 25 k-points, 3 steps) to 26 min (60 atoms, 16 k-points, 8 steps) on 16 vCPUs (AMD EPYC), summing to 64 min.", "r²SCAN single point, 3 runs: from 11 s (40 atoms, 49 k-points, cell with vacuum) to 20 s (20 atoms, 600 k-points) on one H100 GPU, summing to 42 s.", "r²SCAN single point, 6 runs: from 55 s (20 atoms, 490 k-points) to 5.4 min (60 atoms, 36 k-points, cell with vacuum) on 16 vCPUs, summing to 20 min.", "Together these used 25 vCPU-hours and 73 s of an H100.", "These runs were for 6 cuts of its faces together."]}}